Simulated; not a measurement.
{"formula": "CaAgScTe3", "space_group": "P2_1/m", "property": "Bader charges", "method": {"name": "r²SCAN+rVV10, with Bader's analysis of the density", "program": "our DFT code", "known_error": "In our tests on over 100 crystals, our DFT code's and VASP's mean charges of an element differed by 0.01 e in the median, and by about 0.3 e at most, in perchlorates, where our DFT code's match a calculation with all the electrons."}, "notes": ["Sites are numbered by element in the order of the structure's list, and are given only where an element's atoms differ by 0.05 e or more.", "A Bader charge is not an oxidation state: in a salt it's usually smaller, and in an alloy it also counts how the atoms share the space.", "Our own script averages the atoms' charges, and gives any maximum of the density on a bond between two like atoms of a non-metal or metalloid to those atoms.", "The values leave out spin–orbit coupling.", "The remaining notes are on the crystal's structure and ground state.", "r²SCAN+rVV10 puts Cu's and Ag's filled d levels too high, so such a compound's gap is typically 0.6 to 1.1 eV too narrow, and can close.", "With spin–orbit coupling a gap in r²SCAN+rVV10 is usually too narrow, so it needn't be nearer the real one than the gap without."], "values": {"mean_charges_e": {"Ag": -0.02, "Ca": 1.48, "Sc": 1.7, "Te": -1.05}, "charges_of_unlike_sites_e": {"Te1": -1.07, "Te2": -1.24, "Te3": -0.85}, "mean_basin_volumes_Å3": {"Ag": 20.4, "Ca": 15.1, "Sc": 11.8, "Te": 39.6}}, "structure": {"cell": {"a": 8.201, "b": 4.201, "c": 9.943, "beta": 104.17}, "sites": [["Ag", "2e", 0.0835, 0.25, 0.0858], ["Ca", "2e", 0.2147, 0.25, 0.7736], ["Sc", "2e", 0.6809, 0.25, 0.6704], ["Te", "2e", 0.081, 0.25, 0.3622], ["Te", "2e", 0.576, 0.25, 0.3599], ["Te", "2e", 0.7107, 0.25, 0.9712]], "relaxed_in": "r²SCAN+rVV10", "starting_structure": "a calculated one from the Alexandria database"}, "ground_state": {"method": "r²SCAN+rVV10", "program": "our DFT code", "energy_above_hull_meV_per_atom": 15, "magnetic_order": "none"}, "run_times": {"this_property": ["Our DFT code, r²SCAN+rVV10 single point with Bader charges (12 atoms, 120 k-points): 14 s on 16 vCPUs (AMD EPYC)."]}}